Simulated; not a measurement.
{"formula": "Mg6GeO8", "space_group": "Fm-3m", "property": "large polarons", "method": {"name": "r²SCAN, by Fröhlich's model and Feynman's solution of it, from the band masses, the Born charges and the vibrations at Γ", "program": "dft", "known_error": "In our tests on six simple semiconductors and halides, the electrons' coupling lay within 20% of the value that follows from measurements in five (listed by Devreese, arXiv:cond-mat/0004497) and was half of it in CuCl (whose measured phonon we took from memory), and holes, edges of d or f bands and compounds of Pb, Bi or Po weren't tested."}, "notes": ["Masses are in electron masses, at the polar phonons' energy from each band edge, and α is the Fröhlich coupling. The model leaves out short-range forces, which can trap a carrier whatever its α.", "The remaining notes are on the crystal's structure and ground state.", "The gap in r²SCAN is typically 20 to 30% too narrow, by our tests."], "caution": "Some of these results are doubtful; see the notes after them.", "structure": {"cell": {"a": 8.387}, "sites": [["Mg", "24d", 0, 0.25, 0.25], ["Ge", "4a", 0, 0, 0], ["O", "8c", 0.25, 0.25, 0.25], ["O", "24e", 0.2274, 0, 0]], "relaxed_in": "r²SCAN", "starting_structure": "a calculated one from the Alexandria database"}, "values": {"electron_frohlich_coupling": 1.68, "electron_polaron_binding_meV": 151, "electron_polaron_mass_m_e": 0.52, "hole_frohlich_coupling": 5.27, "hole_polaron_binding_meV": 500, "hole_polaron_mass_m_e": null, "mean_longitudinal_polar_phonon_meV": 88}, "ground_state": {"method": "r²SCAN", "program": "dft", "energy_above_hull_meV_per_atom": 11, "magnetic_order": "none"}, "notes_on_the_results": {"notes": ["ε∞ is 2.99 and ε₀ is 8.71, and 1/ε∞ − 1/ε₀, as a mean over directions, is 0.219. The longitudinal polar modes that screen most lie at about 89 meV.", "Electrons, at Γ: the conductivity mass is 0.38, and α uses ⟨√m⟩² = 0.38. Summed over the polar modes, α is 1.68, and with a mean phonon of 88 meV the length √(ħ/2mω) is 10.7 Å. The polaron is bound by 151 meV, and its mass is 0.52.", "Holes, at Γ: the conductivity mass is 4.0, and α uses ⟨√m⟩² = 3.7, over 3 bands. Summed over the polar modes, α is 5.27, and with a mean phonon of 88 meV the length √(ħ/2mω) is 3.4 Å. The polaron is bound by 500 meV, and its mass is 21. With the band's anisotropy, the coupling is taken to add to the polaron's mass as α = 5.56 would in a round band. The bands' mixing, which is left out, would make the polaron heavier. By direction and band, the masses run from about 0.43 to 18 or more, so one mass stands for them only roughly. The polaron's mass counts as no value, since at so strong a coupling it rises steeply with any error in α, and the carrier may trap itself."]}, "run_times": {"this_property": ["r²SCAN DFPT Γ-point phonons, permittivity and Born charges with their ground state (15 atoms, 4×4×4 k-mesh, 4×4×4 k-mesh for the field's response in a reduced basis): 2.3 min on 16 vCPUs (Intel Xeon).", "r²SCAN single point with band energies, 2 runs (15 atoms, 4×4×4 k-mesh): 3 s (bands at 4 k-points) and 8 s (bands at 49 k-points) on 4 vCPUs (Intel Xeon).", "Together these used 38 vCPU-minutes."]}}